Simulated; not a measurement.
{"property": "adsorption energy", "adsorbate": "GeCl4", "adsorbate_name": "germanium tetrachloride", "adsorbate_formula": "Cl4Ge", "surface": "bare Ru(0001)", "series": ["Adsorption of the compounds MCl4 on bare Ru(0001), changing the central atom M", "Adsorption of GeCl4 on the close-packed faces of bare metals, changing the metal", "Adsorption of GeCl4 on the metals, nitrides and oxides that meet in selective deposition, changing the surface", "Adsorption of GeCl4 on Ru(0001), changing how the surface is ended"], "definition": "The energy of the slab with one adsorbate, less those of the relaxed clean slab and the free adsorbate, so that a negative one means binding. It has no zero-point, thermal or spin–orbit term.", "method": "Plane-wave PAW DFT, with a dipole correction and Gaussian smearing of 0.2 eV, extrapolated to none. r²SCAN+rVV10 relaxed the slabs at a cutoff of 570 eV with a shifted 2×2 mesh, and their energies are single points with a shifted 3×3 mesh. rev-vdW-DF2 and vdW-DF2 each relaxed the lowest structure and its references again, with no search of its own (so a looser form may be lower in it) and with the slab scaled to its own lattice, at 510 eV (570 for vdW-DF2). The free adsorbate is in a box, at Γ with 0.01 eV of smearing. The DFT code's cutoffs are the middle of a smooth edge, and its single points have its search for lower electronic states. The slab's runs have no spin.", "slab": "The slab was cut from the bulk crystal, with 4 atomic layers. The lowest 2 are held at the bulk's places. Its cell has 64 Ru, and one adsorbate on one side, which is 0.99 per nm².", "search": "The learned potential PET-MAD with D3 and another learned potential proposed poses from 208 starts and 48 further moves. DFT took a few steps in 12 trials, and went on to relax 4. The search was for the whole molecule, and didn't look for its reactions, whose products may lie much lower. Starts were put in contact, so a barrier may lie between the gas and a structure here.", "known_errors": "Against 21 measured energies of atoms, CH₃, CO and NO on late transition metals, most at a higher coverage than ours, r²SCAN+rVV10 failed our check. It missed them by 0.55 eV on average (23% of their mean), always binding too strongly, and changes between like cases by 0.14 eV (38%). The other methods' errors in the energies were 20% in rev-vdW-DF2, 8% in vdW-DF2 and 8% in RPBE. For CO and NO alone r²SCAN+rVV10's error was 51%, and it put CO on another site on 4 of 5 metals where it is measured on top. None of those adsorbates had Cl or Ge. Against the RPA on its own structures, on Cu, Ru, Mo and TiN, r²SCAN+rVV10 bound molecules more strongly by 0.42 eV on average (44%, in 38 cases), and atoms and radicals by 0.45 eV (12%, in 17). rev-vdW-DF2 did so by 21% and 13%. In 70 random cases, two searches that were at least as thorough as this one differed by over 0.05 eV in five (by up to 1.2 eV, or about 50%), and in a sixth only one of them found a minimum with the molecule whole. So a lower structure is missed in a few per cent or more. In 25 cases, 1.3 to 2 times the area moved the energy by 0.02 eV on average (1%), and 0.19 at most. On ten metallic faces two more held layers moved CO's and O's energies by 0.06 eV on average (2%), and by 0.13 at most.", "outcome": "No start stayed whole through DFT's relaxation and the tests for a saddle or a lower electronic state, so there is no value for the whole adsorbate. The rest is for the lowest product of those starts or of the same at other sites, which needn't be the lowest that there is.", "energy_of_that_product_eV": {"r²SCAN+rVV10": -6.19, "rev-vdW-DF2": -5.79, "vdW-DF2": -4.42}, "in_r²SCAN+rVV10": {"geometry": {"about": "A bond here is a distance within 0.4 Å of the sum of two covalent radii, or 0.3 Å with H.", "binding": "It is split into ClGe (bonded to the surface's Ru) and 3 × Cl (bonded to the surface's Ru). Within the adsorbate 3 Ge–Cl bonds opened.", "bonds_to_the_surface": {"adsorbate Ge (which had bonds to 4 Cl) to surface Ru": {"ang": [2.43, 2.43, 2.46], "bond_index_ICOBI": [0.56, 0.57, 0.54]}, "adsorbate Cl (which had bonds to 1 Ge) to surface Ru": {"ang": [2.44, 2.46, 2.47, 2.47, 2.48, 2.48, 2.49, 2.5, 2.51], "bond_index_ICOBI": [0.29, 0.28, 0.28, 0.27, 0.27, 0.27, 0.26, 0.26, 0.25]}}, "height_of_its_lowest_Ge_over_the_outermost_Ru_ang": 1.86, "its_most_changed_bonds_free_and_adsorbed_ang": {"Ge–Cl": [[2.115, 2.15]]}, "largest_move_in_the_slab_but_for_H_ang": {"Ru": 0.06}}, "rVV10's_term_within_the_whole_eV": -0.81, "bader_charges_e": {"net_on_the_adsorbate's_atoms": -1.35, "at_its_closest_bonds_before_and_after": {"adsorbate Ge (which had bonds to 4 Cl)": [1.98, 0.59], "adsorbate Cl (which had bonds to 1 Ge)": [-0.49, -0.47], "surface Ru": [-0.06, -0.1]}}, "dipole_of_the_free_adsorbate_debye": 0.0, "work_function_clean_and_covered_eV": [5.15, 5.33], "d_band_centre_of_the_clean_site_from_the_fermi_level_eV": {"Ru": -1.59}, "other_relaxed_structures": [{"binding": "It is split into ClGe (bonded to the surface's Ru) and 3 × Cl (bonded to the surface's Ru). Within the adsorbate 3 Ge–Cl bonds opened.", "energy_from_the_same_zero_eV": -6.12}], "structure": {"about": "In Å, from the slab's nearest atom, with z along the outward normal.", "cell_ang": [[10.788, 0.0, 0.0], [-5.394, 9.343, 0.0], [0.0, 0.0, 27.0]], "adsorbate": ["Ge -1.34 0.85 1.84", "Cl -1.33 0.88 3.99", "Cl -2.76 -3.10 1.92", "Cl -4.14 3.96 1.92", "Cl -6.80 0.83 1.93"], "nearest_atoms_of_the_slab": ["Ru 0.00 0.00 0.00", "Ru -1.37 2.43 -0.01", "Ru -5.41 4.71 -0.02", "Ru -2.77 -4.62 -0.02", "Ru -2.77 0.04 0.00", "Ru -6.80 2.34 -0.02", "Ru -4.08 -2.30 -0.01", "Ru -5.45 0.04 0.00", "Ru -8.14 0.03 0.00", "Ru -2.75 4.71 -0.01", "Ru -1.40 -2.31 -0.02", "Ru -4.09 2.40 -0.04", "Ru 1.28 2.39 -0.04", "Ru -5.46 -4.65 -0.03", "Ru -4.09 7.08 -0.03", "Ru -6.80 -2.32 -0.03", "Ru -1.40 0.81 -2.06"]}}, "as_the_other_functionals_relaxed_it": {"rev-vdW-DF2": {"lattice_longer_by_percent": 0.5, "bond_from_its_Ge_to_Ru_ang": 2.46}, "vdW-DF2": {"lattice_longer_by_percent": 3.6, "bond_from_its_Ge_to_Ru_ang": 2.53}}, "orbital_levels_from_the_vacuum_eV": {"about": "An empty level within 1.2 eV of the vacuum is left out.", "r²SCAN+rVV10": {"free_adsorbate": {"highest_filled": -8.57, "lowest_empty": -3.28}}}, "runs_below": "They are those on the slab with its adsorbate, and any that ran out of memory. The references' had like inputs, and are left out with their warnings. The first steps were stopped after six on purpose, which the DFT code can call a failure.", "run_times": ["relaxations with a learned potential, and not DFT (69 atoms): 34 s on one shared H100.", "search for poses with the learned potential PET-MAD-S 1.6.0 and D3 (69 atoms): 555 s on 16 vCPUs (Intel Xeon).", "r²SCAN+rVV10 first steps from several poses in the DFT code, 4 runs (69 atoms): 124 to 679 s each on 8 vCPUs (AMD EPYC).", "r²SCAN+rVV10 relaxation, 3 runs (69 atoms): 61 to 364 s each on 8 vCPUs (AMD EPYC).", "r²SCAN+rVV10 forces at displaced structures, for vibrations, in the DFT code (69 atoms): 3,397 s on 8 vCPUs (AMD EPYC).", "r²SCAN+rVV10 single point, 2 runs (69 atoms): 266 to 563 s each on 8 vCPUs (AMD EPYC).", "rev-vdW-DF2 relaxation (69 atoms): 179 s on 8 vCPUs (AMD EPYC).", "rev-vdW-DF2 single point (69 atoms): 138 s on 8 vCPUs (Intel Xeon).", "vdW-DF2 relaxation (69 atoms): 265 s on 8 vCPUs (AMD EPYC).", "vdW-DF2 single point (69 atoms): 102 s on 8 vCPUs (AMD EPYC)."]}